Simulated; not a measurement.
{"formula": "CeTi2O6", "space_group": "C2/c", "property": "elastic stiffness", "method": {"name": "r²SCAN, from the stresses under strains of about 1% with the atoms relaxed, at 0 K", "program": "dft", "known_error": "In our tests of r²SCAN on semiconductors and insulators without moments, the bulk modulus was typically 6% from the measured one (167 crystals), and the shear modulus 4%, mostly too high (57)."}, "notes": ["The constants are the independent ones, in Voigt's notation, with x along a and y in the plane of a and b.", "The first three moduli are a polycrystal's, as Hill's means of Reuss's and Voigt's bounds, and they give the sound speeds and the Debye temperature. The hydrostatic bulk modulus is a single crystal's, in the limit of zero pressure. The minimum conductivity is Cahill's estimate of what vibrations alone would carry in the same solid fully disordered, at high temperature, and isn't the crystal's.", "An elastically stable crystal can still have unstable vibrations.", "The remaining notes are on the crystal's structure and ground state.", "A real form can lie above another if it is made at high pressure or temperature. DFT can also misrank two forms, as r²SCAN puts rutile above anatase, and hcp Co above bcc.", "The gap in r²SCAN is typically 20 to 30% too narrow, by our tests."], "caution": "The crystal's structure or ground state is in some doubt; see the notes after the results.", "values": {"bulk_modulus_GPa": 148, "shear_modulus_GPa": 59.8, "young_modulus_GPa": 158, "poisson_ratio": 0.32, "elastically_stable": true, "elastic_constants_GPa": {"C11": 210, "C12": 73.6, "C13": 134, "C22": 225, "C23": 145, "C33": 282, "C44": 79.9, "C55": 76.4, "C66": 42.5, "C15": -23.1, "C25": -17.7, "C35": -53.2, "C46": -12.0}, "density_g_per_cm3": 5.2, "hydrostatic_bulk_modulus_GPa": 138, "bulk_modulus_bounds_GPa": [138, 158], "shear_modulus_bounds_GPa": [55.5, 64.1], "universal_anisotropy_index": 0.92, "bulk_over_shear_modulus": 2.47, "young_moduli_along_x_y_z_GPa": [146, 149, 134], "linear_compressibilities_along_x_y_z_per_TPa": [3.46, 2.97, 0.82], "longitudinal_sound_speed_km_per_s": 6.62, "transverse_sound_speed_km_per_s": 3.39, "mean_sound_speed_km_per_s": 3.8, "debye_temperature_K": 497, "minimum_lattice_thermal_conductivity_W_per_m_K": 1.4}, "structure": {"cell": {"a": 10.556, "b": 8.559, "c": 5.164, "beta": 114.81}, "sites": [["Ce", "4e", 0, 0.1873, 0.25], ["Ti", "8f", 0.2283, 0.4188, 0.9386], ["O", "8f", 0.1358, 0.4112, 0.5344], ["O", "8f", 0.1376, 0.0469, 0.6439], ["O", "8f", 0.1389, 0.2548, 0.04]], "relaxed_in": "r²SCAN", "starting_structure": "a calculated one from the Materials Project"}, "ground_state": {"method": "r²SCAN", "program": "dft", "energy_above_hull_meV_per_atom": 40, "magnetic_order": "none"}, "notes_on_the_results": {"notes": ["The remaining notes are on the crystal's structure and ground state.", "Another structure of this formula, one from the Materials Project in space group C2/m, lies 35 meV per atom below the crystal."]}, "run_times": {"this_property": ["r²SCAN relaxation in a fixed cell for the elastic constants, 9 runs (18 atoms, 96 k-points): from 16 s (1 step) to 82 s (8 steps) on 16 vCPUs (AMD EPYC), summing to 9.5 min."]}}